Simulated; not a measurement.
{"formula": "Pb3Zr2TiO9", "space_group": "P3m1", "property": "infrared spectrum", "method": {"name": "r²SCAN, from the harmonic vibrations at Γ and the Born charges", "program": "dft", "known_error": "In our tests of r²SCAN on 200 measured infrared and Raman lines of 41 crystals, half of the frequencies were within 1.6% and nine in ten within 7%, soft ones worst, but no intensity was compared with a measurement."}, "notes": ["By symmetry, the optical modes are 11A1 + 14E, seen in both Raman and infrared spectra; and 3A2, seen in neither.", "Only a few kinds of bond are examined in naming a mode's motion, so it may also stretch others.", "The lines are at their harmonic, transverse frequencies. Stability away from Γ wasn't calculated. Intensities are areas, averaged over directions and for a mole of the formula as it's written. A relative one has the largest as 100, and is null where symmetry forbids the line. Brackets give the direction of the field that is absorbed. Only the main shares of the kinetic energy are given.", "r²SCAN can greatly overstate the polar distortion of a salt of Pb or Bi, and the frequencies and the static permittivity may then be well off.", "The values leave out spin–orbit coupling.", "The remaining notes are on the crystal's structure and ground state.", "In a wide-gap oxide of Ti, V, Nb, Ta, Mo or W, the gap in r²SCAN is typically 0 to 15% below the measured edge of absorption, by our tests.", "With spin–orbit coupling a gap in r²SCAN is usually too narrow, so it needn't be nearer the real one than the gap without."], "structure": {"cell": {"a": 5.787, "c": 7.201}, "sites": [["Pb", "1a", 0, 0, 0], ["Pb", "1b", "1/3", "2/3", 0.3345], ["Pb", "1c", "2/3", "1/3", 0.6543], ["Zr", "1a", 0, 0, 0.535], ["Zr", "1b", "1/3", "2/3", 0.88], ["Ti", "1c", "2/3", "1/3", 0.2056], ["O", "3d", 0.1593, 0.8407, 0.7409], ["O", "3d", 0.4997, 0.5003, 0.0823], ["O", "3d", 0.8225, 0.1775, 0.3996]], "relaxed_in": "r²SCAN", "starting_structure": "a calculated one from the Materials Project"}, "values": {"infrared_active_lines": 25, "strongest_line_cm-1": 205, "its_intensity_km_per_mol": 6168, "total_intensity_km_per_mol": 23193, "highest_polar_longitudinal_frequency_cm-1": 794, "lines": [{"frequency_cm-1": 31, "symmetry": "E (⊥ c)", "relative_intensity": 4, "raman_active": true, "kinetic_energy": "Pb 92%"}, {"frequency_cm-1": 41, "symmetry": "E (⊥ c)", "relative_intensity": 4, "raman_active": true, "kinetic_energy": "Pb 90%"}, {"frequency_cm-1": 77, "symmetry": "E (⊥ c)", "relative_intensity": 48, "raman_active": true, "kinetic_energy": "O 46%, Pb 40%"}, {"frequency_cm-1": 82, "symmetry": "A1 (∥ c)", "relative_intensity": 0, "raman_active": true, "kinetic_energy": "Pb 93%"}, {"frequency_cm-1": 89, "symmetry": "A1 (∥ c)", "relative_intensity": 0, "raman_active": true, "kinetic_energy": "Pb 95%"}, {"frequency_cm-1": 92, "symmetry": "A2", "relative_intensity": null, "raman_active": false, "kinetic_energy": "O 100%"}, {"frequency_cm-1": 106, "symmetry": "A2", "relative_intensity": null, "raman_active": false, "kinetic_energy": "O 100%"}, {"frequency_cm-1": 142, "symmetry": "A1 (∥ c)", "relative_intensity": 5, "raman_active": true, "kinetic_energy": "Pb 38%, Zr 35%, O 20%"}, {"frequency_cm-1": 164, "symmetry": "E (⊥ c)", "relative_intensity": 0, "raman_active": true, "kinetic_energy": "O 88%"}, {"frequency_cm-1": 169, "symmetry": "E (⊥ c)", "relative_intensity": 0, "raman_active": true, "kinetic_energy": "O 88%"}, {"frequency_cm-1": 203, "symmetry": "A2", "relative_intensity": null, "raman_active": false, "kinetic_energy": "O 100%"}, {"frequency_cm-1": 205, "symmetry": "E (⊥ c)", "relative_intensity": 100, "raman_active": true, "kinetic_energy": "Zr 59%, O 35%"}, {"frequency_cm-1": 244, "symmetry": "E (⊥ c)", "relative_intensity": 3, "raman_active": true, "kinetic_energy": "Zr 74%, O 21%"}, {"frequency_cm-1": 249, "symmetry": "A1 (∥ c)", "relative_intensity": 46, "raman_active": true, "kinetic_energy": "Zr 50%, O 48%"}, {"frequency_cm-1": 260, "symmetry": "A1 (∥ c)", "relative_intensity": 10, "raman_active": true, "kinetic_energy": "Zr 74%, O 19%"}, {"frequency_cm-1": 280, "symmetry": "E (⊥ c)", "relative_intensity": 2, "raman_active": true, "kinetic_energy": "O 81%, Ti 18%"}, {"frequency_cm-1": 293, "symmetry": "E (⊥ c)", "relative_intensity": 24, "raman_active": true, "kinetic_energy": "O 63%, Ti 32%"}, {"frequency_cm-1": 302, "symmetry": "A1 (∥ c)", "relative_intensity": 19, "raman_active": true, "kinetic_energy": "Ti 63%, O 33%"}, {"frequency_cm-1": 326, "symmetry": "E (⊥ c)", "relative_intensity": 2, "raman_active": true, "kinetic_energy": "O 85%"}, {"frequency_cm-1": 353, "symmetry": "E (⊥ c)", "relative_intensity": 3, "raman_active": true, "kinetic_energy": "O 91%"}, {"frequency_cm-1": 426, "symmetry": "A1 (∥ c)", "relative_intensity": 0, "raman_active": true, "kinetic_energy": "O 90%"}, {"frequency_cm-1": 431, "symmetry": "A1 (∥ c)", "relative_intensity": 2, "raman_active": true, "kinetic_energy": "O 81%"}, {"frequency_cm-1": 487, "symmetry": "E (⊥ c)", "relative_intensity": 67, "raman_active": true, "kinetic_energy": "O 96%", "motion": "stretches Zr–O and Ti–O"}, {"frequency_cm-1": 523, "symmetry": "E (⊥ c)", "relative_intensity": 5, "raman_active": true, "kinetic_energy": "O 85%", "motion": "stretches Zr–O and Ti–O"}, {"frequency_cm-1": 557, "symmetry": "A1 (∥ c)", "relative_intensity": 23, "raman_active": true, "kinetic_energy": "O 98%", "motion": "stretches Zr–O"}, {"frequency_cm-1": 558, "symmetry": "E (⊥ c)", "relative_intensity": 8, "raman_active": true, "kinetic_energy": "O 94%", "motion": "stretches Zr–O"}, {"frequency_cm-1": 767, "symmetry": "A1 (∥ c)", "relative_intensity": 0, "raman_active": true, "kinetic_energy": "O 98%", "motion": "stretches Zr–O and Ti–O"}, {"frequency_cm-1": 793, "symmetry": "A1 (∥ c)", "relative_intensity": 0, "raman_active": true, "kinetic_energy": "O 97%", "motion": "stretches Zr–O"}]}, "ground_state": {"method": "r²SCAN", "program": "dft", "energy_above_hull_meV_per_atom": 36, "magnetic_order": "none"}, "notes_on_the_results": {"notes": ["The Born charges, as means over directions and each element's atoms, are 3.45 for Pb, 5.93 for Zr, 5.83 for Ti and −3.12 for O. A line's dipole needn't follow from the mean Born charges, since their principal values run from −5.09 to −2.03 for O.", "The remaining notes are on the crystal's structure and ground state.", "Another structure of this formula, one from the Materials Project in space group Cm, lies 9 meV per atom below the crystal."]}, "run_times": {"this_property": ["r²SCAN DFPT Γ-point phonons, permittivity and Born charges with their ground state (15 atoms, 4×4×4 k-mesh, further k-points of its own for the field's response): 24 s on 16 vCPUs (AMD EPYC 9R45).", "r²SCAN DFPT Γ-point phonons with their ground state (15 atoms, 240 k-points): 3.0 min on 4 vCPUs (AMD EPYC).", "Together these used 19 vCPU-minutes."]}}